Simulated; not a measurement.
{"formula": "Bi4MnS7", "space_group": "C2/m", "property": "Bader charges", "method": {"name": "r²SCAN+rVV10, with Bader's analysis of the density", "program": "our DFT code", "known_error": "In our tests on over 100 crystals, our DFT code's and VASP's mean charges of an element differed by 0.01 e in the median, and by about 0.3 e at most, in perchlorates, where our DFT code's match a calculation with all the electrons."}, "notes": ["Sites are numbered by element in the order of the structure's list, and are given only where an element's atoms differ by 0.05 e or more.", "A Bader charge is not an oxidation state: in a salt it's usually smaller, and in an alloy it also counts how the atoms share the space.", "Our own script averages the atoms' charges, and gives any maximum of the density on a bond between two like atoms of a non-metal or metalloid to those atoms.", "The values leave out spin–orbit coupling.", "The remaining notes are on the crystal's structure and ground state.", "The ground state's two gaps alone don't show whether spin–orbit coupling has inverted the bands.", "Without spin–orbit coupling, the gap in r²SCAN+rVV10 of a compound of Pb, Bi or Po can be far wider than the real one, as it is in PbTe and Bi₂Te₃.", "With spin–orbit coupling a gap in r²SCAN+rVV10 is usually too narrow, unless the bands are inverted, so it needn't be nearer the real one than the gap without.", "r²SCAN+rVV10 can choose the wrong magnetic order, or give one to a crystal that really has none."], "values": {"mean_charges_e": {"Bi": 1.37, "Mn": 1.28, "S": -0.97}, "charges_of_unlike_sites_e": {"S1": -1.0, "S2": -0.96, "S3": -0.94, "S4": -1.0}, "mean_basin_volumes_Å3": {"Bi": 22.0, "Mn": 12.0, "S": 27.1}}, "structure": {"cell": {"a": 12.802, "b": 3.957, "c": 11.845, "beta": 104.8}, "sites": [["Bi", "4i", 0.1198, 0, 0.4233], ["Bi", "4i", 0.3171, 0, 0.1624], ["Mn", "2a", 0, 0, 0], ["S", "2d", 0, 0.5, 0.5], ["S", "4i", 0.0314, 0, 0.8041], ["S", "4i", 0.2566, 0, 0.6438], ["S", "4i", 0.3517, 0, 0.9525]], "relaxed_in": "r²SCAN+rVV10", "starting_structure": "a calculated one from the Alexandria database"}, "ground_state": {"method": "r²SCAN+rVV10", "program": "our DFT code", "energy_above_hull_meV_per_atom": 5, "magnetic_order": "antiferromagnetic"}, "notes_on_the_results": {"notes": ["The remaining notes are on the crystal's structure and ground state.", "The crystal's relaxation began in space group Cm with 12 atoms in the primitive cell, and ended within 0.03 Å of the higher symmetry of space group C2/m."]}, "run_times": {"this_property": ["Our DFT code, r²SCAN+rVV10 single point with Bader charges (24 atoms, 90 k-points, spin-polarised): 1.7 min on 16 vCPUs (AMD EPYC)."]}}